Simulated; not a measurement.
{"formula": "Ho2AlSi2", "space_group": "Immm", "property": "surface energy and work function", "of": {"face": "(0 1 1)", "termination": "HoSi, with Al at 1.37 Å beneath it as cut"}, "method": {"name": "r²SCAN on a slab", "program": "our DFT code", "known_error": "In our r²SCAN tests, work functions were 0.2 eV too low on average and up to 0.7 (37 faces of 16 crystals), and five elements' mean surface energies within 21% of measurement; compounds' are untested."}, "notes": ["The surface stress is rough: in our test on one face of a metal, it went from 0.8 to 1.9 N/m with the mesh and the thickness.", "The slab is bare and stoichiometric. A learned potential (PET-OMat) chose its cut and starting positions, from which r²SCAN relaxed it. A reconstruction may have been missed, and no other thickness was tried.", "The remaining notes are on the crystal's structure and ground state.", "Ho is calculated as trivalent, with its 4f electrons held in the core, so their moment and levels are left out. Its PAW file is pslibrary's, regenerated with an added f projector that was set by agreement with VASP."], "values": {"surface_energy_J_per_m2": 1.29, "work_function_eV": 3.54, "tensile_surface_stress_averaged_over_directions_N_per_m": 2.5, "outer_atoms_move_out_from_slab_middle_A": {"Si": 0.03, "Ho": 0.01}}, "structure": {"cell": {"a": 4.053, "b": 5.665, "c": 8.663}, "sites": [["Ho", "4i", 0, 0, 0.2894], ["Al", "2b", 0, 0.5, 0.5], ["Si", "4g", 0, 0.2898, 0]], "relaxed_in": "r²SCAN", "starting_structure": "a measured one from the Crystallography Open Database", "slab": {"atoms": 15, "thickness_A": 14.2, "surface_cell": {"a": 4.05, "b": 5.56, "gamma": 68.6}}}, "ground_state": {"method": "r²SCAN", "program": "our DFT code", "energy_above_hull_meV_per_atom": 0, "magnetic_order_without_4f_moments": "none"}, "notes_on_the_results": {"notes": ["The cut breaks 19.1 Ho–Si (2.98 Å), 14.3 Ho–Ho (3.55 to 3.65 Å), 9.5 Ho–Al (3.37 Å) and 4.8 Si–Si (2.38 Å) bonds per nm², for the two new faces together.", "Another cut of this face gives 1.31 J/m²."]}, "run_times": {"this_property": ["The learned potential PET-OMat, first guess at the structure, which DFT may not use (5 atoms): 8 s on 4 vCPUs (Intel Xeon).", "The learned potential PET-OMat, screening and relaxations of candidate slabs, 3 runs (at most 112 atoms): from 25 s (1 face) to 81 s (12 faces) on 16 vCPUs, summing to 2.2 min.", "Our DFT code, r²SCAN relaxation in a fixed cell, 4 runs (cell with vacuum): from 19 s (20 atoms, 63 k-points, 4 steps) to 47 s (30 atoms, 35 k-points, 4 steps) on 16 vCPUs (AMD EPYC), summing to 2.2 min.", "Our DFT code, r²SCAN single point, 4 runs: from 23 s (5 atoms, 14×14×14 k-mesh) to 5.5 min (30 atoms, 70 k-points, cell with vacuum) on 4 vCPUs, summing to 7.7 min.", "Our DFT code, r²SCAN single point, 4 runs: from 19 s (15 atoms, 196 k-points, cell with vacuum) to 57 s (30 atoms, 70 k-points, cell with vacuum) on 16 vCPUs (AMD EPYC), summing to 2.2 min.", "Together these used 2.3 vCPU-hours.", "These runs were for 4 cuts of its faces together."]}}